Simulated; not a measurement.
{"formula": "C4H6Ag2Mo4N6O13", "space_group": "P-1", "property": "refractive index and optical absorption", "method": {"name": "r²SCAN+rVV10 by independent particles, moved to HSE06's gap, without excitons, local fields, phonons or spin–orbit coupling", "program": "dft", "known_error": "In our tests on 54 crystals with direct gaps over 1.2 eV, it missed the refractive index measured below the gap by 3% on average, while Abbe numbers were about a quarter too high, and absorption near the edge was often only half the measured."}, "notes": ["Local fields would lower the index and the absorption most for light polarised perpendicular to its layers. In our tests on four layered semiconductors, that index less the one within the layers was 0.2 to 0.6 too high, so a large birefringence may be half the real one, and a small one many times too small or of the wrong sign.", "The onsets share the error of HSE06's gap. In our tests on 25 oxides of early transition metals to which it gave 2 to 4 eV, HSE06 missed the measured gap, mostly an edge of absorption, by 0.4 eV on average, and was usually too wide.", "Coordinates of k are in the reciprocal axes of the conventional cell.", "The remaining notes are on the crystal's structure and ground state.", "r²SCAN+rVV10 puts Cu's and Ag's filled d levels too high, so such a compound's gap is typically 0.8 to 1.5 eV too narrow, and can close."], "caution": "Some of these results are doubtful; see the notes after them.", "structure": {"cell": {"a": 7.753, "b": 9.885, "c": 11.444, "alpha": 106.45, "beta": 101.5, "gamma": 101.08}, "sites": [["Ag", "2i", 0.21, 0.0364, 0.4816], ["Ag", "2i", 0.2791, 0.9854, 0.0274], ["Mo", "2i", 0.0217, 0.3775, 0.7382], ["Mo", "2i", 0.2084, 0.3609, 0.0794], ["Mo", "2i", 0.3786, 0.6222, 0.98], ["Mo", "2i", 0.4247, 0.4335, 0.6843], ["C", "2i", 0.0266, 0.2399, 0.3563], ["C", "2i", 0.0662, 0.9834, 0.7625], ["C", "2i", 0.3767, 0.8213, 0.5951], ["C", "2i", 0.5013, 0.041, 0.7174], ["O", "2i", 0.0527, 0.5743, 0.391], ["O", "2i", 0.0785, 0.4749, 0.1535], ["O", "2i", 0.0791, 0.1857, 0.0363], ["O", "2i", 0.1279, 0.7836, 0.2827], ["O", "2i", 0.1806, 0.413, 0.9327], ["O", "2i", 0.2147, 0.2991, 0.691], ["O", "2i", 0.254, 0.7319, 0.0441], ["O", "2i", 0.2753, 0.574, 0.806], ["O", "2i", 0.3372, 0.4849, 0.56], ["O", "2i", 0.3734, 0.3847, 0.2351], ["O", "2i", 0.4086, 0.257, 0.0028], ["O", "2i", 0.4582, 0.5428, 0.1105], ["O", "2i", 0.4635, 0.6932, 0.3704], ["N", "2i", 0.0516, 0.1078, 0.3487], ["N", "2i", 0.1001, 0.7729, 0.7458], ["N", "2i", 0.1618, 0.9145, 0.8224], ["N", "2i", 0.3753, 0.9596, 0.6067], ["N", "2i", 0.4217, 0.04, 0.2259], ["N", "2i", 0.5026, 0.1789, 0.3053], ["H", "2i", 0.0807, 0.0992, 0.7988], ["H", "2i", 0.0962, 0.3426, 0.4312], ["H", "2i", 0.1589, 0.694, 0.7671], ["H", "2i", 0.2939, 0.7236, 0.519], ["H", "2i", 0.4597, 0.2646, 0.2842], ["H", "2i", 0.4618, 0.8416, 0.2465]], "relaxed_in": "r²SCAN+rVV10", "starting_structure": "a measured one from the Crystallography Open Database"}, "values": {"refractive_index_at_long_wavelengths": 2.09, "electronic_permittivity": 4.36, "refractive_index_at_589_nm": 2.17, "refractive_index_at_589_nm_by_polarisation": {"at 36° from a": 2.07, "at 55° from c": 2.17, "at 15° from b": 2.26}, "birefringence_at_long_wavelengths": 0.173, "birefringence_at_589_nm": 0.192, "abbe_number": null, "onset_of_direct_absorption_at_1_per_μm_eV": 3.17, "onset_above_band_gap_eV": 0.47, "onset_of_direct_absorption_at_10_per_μm_eV": 4.27, "direct_absorption_at_589_nm_per_μm": 0, "efficiency_of_an_ideal_solar_cell_0.5_μm_thick_by_direct_absorption_percent": 4.3}, "ground_state": {"method": "r²SCAN+rVV10", "program": "dft", "energy_above_hull_meV_per_atom": 154, "magnetic_order": "none"}, "notes_on_the_results": {"notes": ["Every transition is moved up by 0.98 eV, which makes the least direct gap 2.70 eV, as in HSE06. That is also its band gap.", "The transition across r²SCAN+rVV10's least direct gap, at the zone-boundary point k = (0, 0.5, 0), is forbidden or nearly so: its Kane energy 2|p|²/m is under 0.01 eV. The first transition at that point whose mean Kane energy is 1 eV or more lies 2.34 eV higher.", "Direct absorption that is under 1 per μm, but can still matter in a thick piece, begins at the least direct gap of 2.70 eV.", "Some polarisation reaches 1 per μm at 2.71 eV, but from 2.77 to 2.95 eV none does, and only at 3.58 eV do they all. The first polarisation lies at 36° from b and the last at 29° from c, 72° apart. In between, the strongest absorption falls back to 0.19 per μm, at 2.86 eV.", "Up to 10 eV, the mean ε₂, smoothed by 0.1 eV, has peaks of 5.8 at 6.6 eV and 4.1 at 7.7 eV.", "The mean index rises by 0.0691 from 656 to 486 nm, for an Abbe number of 16.9, which doesn't count, since the crystal absorbs at or near those wavelengths.", "Sunlight (AM1.5G) offers 4.0 mA/cm² above the band gap of 2.70 eV, of which a film 500 nm thick on a mirror, with no reflection at its front, absorbs 2.0. With only the radiative loss of a perfect absorber with that gap, a film's efficiency would be 4.3%.", "A weaker band lies below the main absorption, and the onset at 1 per μm may be either's."]}, "run_times": {"this_property": ["HSE06 single point with band energies (70 atoms, 12 k-points, bands at 6 k-points): 1.8 min on 32 vCPUs (Intel Xeon).", "r²SCAN+rVV10 single point with independent-particle optics (70 atoms, 36 k-points, 446 bands, k·p interpolation between the k-points): 3.8 min on 16 vCPUs (Intel Xeon).", "r²SCAN+rVV10 single point with independent-particle optics (70 atoms, 36 k-points, 1 k-point for the optics, 133 empty bands): 2.1 min on 16 vCPUs (Intel Xeon).", "Together these used 2.5 vCPU-hours."]}}